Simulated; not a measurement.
{"formula": "Zr4Fe2N", "space_group": "Fd-3m", "property": "magnetic ground state among collinear orders", "method": {"name": "r²SCAN", "program": "dft", "known_error": "On metals of V to Ni other than oxides and halides in our tests, it told rightly whether a magnet has a net moment or is an antiferromagnet in 82 of 96, made strong magnets' net moments 14% too large on average, and gave moments to 13 of 22 that have no magnetic order. Its competing phases and elements may have used one too. Put on one zero, their energies agreed within 0.13 meV per atom in nine of ten, but about one magnetic run in fifty ended in another state."}, "notes": ["The moments are spins alone, and a site's is that within a sphere whose radius is about 0.4 of its atom's shortest bond.", "A label such as Zr1 counts that element's sites, in the structure's order.", "r²SCAN can give a metal moments that are too large, or that the real one lacks, and can choose the wrong order."], "caution": "Some of these results are doubtful; see the notes after them.", "values": {"magnetic_order": "antiferromagnetic", "kind_of_order_is_decided_in_this_method": true, "net_moment_μB_per_formula_unit": 0.0, "site_moments_μB": {"Zr1": [0.41, -0.41, 0.0], "Zr2": [0.21, -0.21, 0.05, -0.05], "Fe": [2.45, -2.45]}, "list_of_orders": [{"order": "the ground state's order (spins opposed in none of the Fe–Fe pairs at 2.84 Å and half at 4.46 Å)", "energy_meV_per_magnetic_atom": -35}, {"order": "spins opposed in none of the Fe–Fe pairs at 2.84 Å and 1/4 at 4.46 Å", "energy_meV_per_magnetic_atom": -19.9}, {"order": "parallel spins", "energy_meV_per_magnetic_atom": 0}, {"order": "spins opposed in 1/4 of the Fe–Fe pairs at 2.84 Å and 1/4 at 4.46 Å", "energy_meV_per_magnetic_atom": 11.6}]}, "structure": {"origin_choice": 2, "cell": {"a": 12.255}, "sites": [["Zr", "16c", 0, 0, 0], ["Zr", "48f", 0.441, 0.125, 0.125], ["Fe", "32e", 0.2064, 0.2064, 0.2064], ["N", "16d", 0.5, 0.5, 0.5]], "relaxed_in": "r²SCAN", "starting_structure": "a calculated one from the Materials Project"}, "ground_state": {"method": "r²SCAN", "program": "dft", "energy_above_hull_meV_per_atom": 55}, "notes_on_the_results": {"notes": ["By their coarse meshes of k-points, the list's energies can be several meV off.", "Spins are parallel out to 2.82 Å, and opposed in half of the Fe–Fe pairs at 4.46 Å and in half at 5.28 Å. The spins form (110) layers 1.5 Å apart, three up and three down. The pairs that N bridges at over 140° are Zr–N–Zr at 4.57 Å (180°), all opposed.", "This is the lowest state found from 26 collinear starts. The list's distances and energies, per Fe, are from rougher runs with fewer k-points, on the structure relaxed from parallel spins. With the two compared states relaxed and with the full k-points, this state lies 38 meV per Fe below parallel spins. The list leaves out further states, from +17.1 up.", "In its magnetic order, a distortion strains the crystal by up to 0.3% and shifts atoms by up to 0.03 Å, which is averaged out in the structure that is given."]}}